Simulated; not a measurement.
{"formula": "La3CoSiS7", "space_group": "P6_3", "property": "band gap and magnetic moments under pressure", "method": {"name": "r²SCAN, from cells of slightly less and more volume with the shape and atoms relaxed, at 0 K", "program": "dft", "known_error": "In our tests of r²SCAN on nine mostly stiff crystals without moments, the gap's dE/d ln V was on average 1.0 eV from the measured one and its dE/dP 7 meV per GPa, though a soft crystal's error per GPa can be many times that, and those tests say nothing of a magnet's slopes."}, "notes": ["The remaining notes are on the crystal's structure and ground state.", "r²SCAN can choose the wrong magnetic order, or give one to a crystal that really has none."], "caution": "Some of these results are doubtful; see the notes after them.", "values": {"gap_slope_with_pressure_meV_per_GPa": null, "gap_slope_with_log_volume_eV": null, "least_direct_gap_slope_with_log_volume_eV": null, "log_moment_slope_with_log_volume": -0.02, "hydrostatic_bulk_modulus_GPa": 67.0}, "structure": {"cell": {"a": 10.337, "c": 5.759}, "sites": [["La", "6c", 0.1236, 0.3555, 0], ["Co", "2a", 0, 0, 0.2572], ["Si", "2b", "1/3", "2/3", 0.584], ["S", "2b", "1/3", "2/3", 0.2205], ["S", "6c", 0.0816, 0.2361, 0.4836], ["S", "6c", 0.1152, 0.5898, 0.7216]], "relaxed_in": "r²SCAN", "starting_structure": "a calculated one from the Materials Project"}, "ground_state": {"method": "r²SCAN", "program": "dft", "energy_above_hull_meV_per_atom": 9, "band_gap_eV": 0.6, "magnetic_order": "antiferromagnetic"}, "notes_on_the_results": {"notes": ["With 2% less and more volume (steps of 0.02 in ln V), and the shape and atoms relaxed, in the same magnetic order, the pressure changes by +1.41 and −1.27 GPa, which is a bulk modulus of 67.0 GPa. Each 1% of volume changes a by 0.33% and c by 0.33%.", "The r²SCAN gap changes by −19 meV when squeezed and by +29 meV when stretched. Those make no single slope. The squeezed side alone gives a dE/d ln V of 0.93 eV and the stretched side 1.46, and neither counts as a result.", "The least direct gap changes by −19 meV when squeezed and by +29 meV when stretched. Those make no single slope. The squeezed side alone gives a dE/d ln V of 0.93 eV and the stretched side 1.44, and neither counts as a result.", "The integral of the spin density's size, which is 0.18 μB per atom, changes by −0.08% when squeezed and by −0.15% when stretched, so d ln m/d ln V is −0.02.", "The remaining notes are on the crystal's structure and ground state.", "Without a U, the gap in r²SCAN of a compound with moments on an open d shell can be several times too narrow."]}, "run_times": {"this_property": ["r²SCAN relaxation in a fixed cell, 7 runs (24 atoms, 112 k-points, spin-polarised): from 81 s (3 steps) to 2.7 min (6 steps) on 16 vCPUs (AMD EPYC), summing to 14 min.", "r²SCAN single point with band energies, 3 runs (24 atoms, 112 k-points, bands at 42 k-points, spin-polarised): 62 to 82 s each on 16 vCPUs (AMD EPYC), summing to 3.5 min.", "Together these used 4.7 vCPU-hours."]}}